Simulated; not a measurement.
{"formula": "Lu3TaO7", "space_group": "Cmcm", "property": "effective masses", "method": {"name": "r²SCAN without spin–orbit coupling or phonons, as the bare bands' conductivity masses, averaged over each edge's carriers at 300 K", "program": "The DFT code and BoltzTraP2 26.3.1", "known_error": "In our tests against HSE06 with spin–orbit coupling, r²SCAN's mean masses were 8% off for the electrons of 12 semiconductors and 13% off for the holes of nine, which were mostly too light."}, "notes": ["A carrier's mass is the harmonic mean over directions.", "The distance to the next band is the least at one k-point, among the states within 0.1 eV of the edge.", "r²SCAN puts lutetium's filled 4f level too high, so it may form the valence top here or mix into it, where a real crystal's doesn't.", "Coordinates of k are in the reciprocal axes of the conventional cell.", "The remaining notes are on the crystal's structure and ground state.", "In a wide-gap oxide of Ti, V, Nb, Ta, Mo or W, the gap in r²SCAN is typically 0 to 15% below the measured edge of absorption, by our tests."], "structure": {"cell": {"a": 10.368, "b": 7.22, "c": 7.358}, "sites": [["Lu", "4a", 0, 0, 0], ["Lu", "8g", 0.2305, 0.2848, 0.25], ["Ta", "4b", 0, 0.5, 0], ["O", "4c", 0, 0.414, 0.25], ["O", "8g", 0.1332, 0.0208, 0.25], ["O", "16h", 0.1306, 0.3053, 0.5372]], "relaxed_in": "r²SCAN", "starting_structure": "a calculated one from the Materials Project"}, "values": {"electron_mass_mₑ": 2.7, "electron_masses_by_direction_mₑ": {"along c": 0.94, "along a": 32, "along b": "over 50"}, "electron_density_of_states_mass_mₑ": 7.5, "effective_density_of_conduction_states_at_300_K_per_cm3": 5.2e+20, "conduction_bottom_at": "zone-boundary point k = (0.5, 0.5, 0)", "distance_to_the_next_conduction_band_eV": 0.32, "hole_mass_mₑ": 2.3, "hole_masses_by_direction_mₑ": {"along b": 1.9, "along a": 2.1, "along c": 3.6}, "hole_density_of_states_mass_mₑ": 2.6, "effective_density_of_valence_states_at_300_K_per_cm3": 1.1e+20, "valence_top_at": "zone-boundary point k = (1, 0, 0)", "distance_to_the_next_valence_band_eV": 0.07}, "ground_state": {"method": "r²SCAN", "program": "dft", "energy_above_hull_meV_per_atom": 47, "magnetic_order": "none"}, "notes_on_the_results": {"notes": ["The remaining notes are on the crystal's structure and ground state.", "Another structure of this formula, one built by analogy with a form of Er₃TaO₇, in space group P-1, lies 38 meV per atom below the crystal."]}, "run_times": {"this_property": ["r²SCAN single point with band energies, 5 runs (22 atoms, 45 k-points): from 9 s (bands at 42 k-points) to 39 s (bands at 320 k-points) on 16 vCPUs (AMD EPYC), summing to 2.4 min.", "BoltzTraP2, band interpolation and Boltzmann transport (22 atoms, 7 bands, 507 irreducible k-points): 4 s on 4 vCPUs (Intel Xeon).", "Together these used 39 vCPU-minutes."]}}